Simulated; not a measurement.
{"formula": "BaRhGa4", "space_group": "Pmma", "property": "optical response and colour of a metal", "method": {"name": "r²SCAN", "program": "dft", "known_error": "In our tests on 21 metals, its reflectance near 633 nm missed the measured one by 4 percentage points in the median, but by 19 to 28 in copper, TiN and AuAl₂, and in an earlier test by 38 in VN."}, "notes": ["The spectrum is that of independent particles, without local fields or spin–orbit coupling. The free electrons' damping isn't calculated, but taken as 0.1 eV. The transitions between bands are smeared by 0.1 eV, and their lifetimes, which would smooth peaks and dips, are left out.", "A reflectance is a flat surface's at normal incidence, and the colour is that of its mirror reflection in daylight. They and ε are means over polarisations. The film is free-standing and has that mean ε, and the sunlight is AM1.5G. The sphere is far smaller than the wavelength, and a value for a range is a mean over photon energy.", "The lowest plasmon is taken as the first energy at which ε₁ rises through zero with an ε₂ under 2, or under 5 if that zero is sharp. The strongest peak of energy loss can lie far higher. Over 8 eV ε₁ often grazes zero, so the plasmon can be many eV wide, and another zero could have counted. Its energy hasn't been tested against measurement."], "structure": {"cell": {"a": 7.894, "b": 4.146, "c": 7.755}, "sites": [["Ba", "2e", 0.25, 0, 0.3984], ["Rh", "2e", 0.25, 0, 0.8329], ["Ga", "2a", 0, 0, 0], ["Ga", "2f", 0.25, 0.5, 0.0609], ["Ga", "4j", 0.0683, 0.5, 0.742]], "relaxed_in": "r²SCAN", "starting_structure": "a calculated one from the Alexandria database"}, "values": {"unscreened_plasma_energy_of_free_electrons_eV": 3.92, "least_unscreened_plasma_energy_over_polarisations_eV": 3.24, "polarisation_of_plasmon_and_onset": "along b", "lowest_plasmon_eV": 12.68, "interband_onset_eV": null, "reflectance_percent": {"450 nm": 52, "550 nm": 51, "633 nm": 50, "650 nm": 51}, "permittivity_at_633_nm": {"ε1": 1.2, "ε2": 19}, "interband_ε2": {"0.5 eV": 38, "0.75 eV": 31, "1 eV": 28, "1.25 eV": 25, "1.5 eV": 19, "2 eV": 18, "3 eV": 14, "5 eV": 7.7}, "colour_CIELAB": {"L*": 77, "a*": -1, "b*": -1, "C*": 1}, "sunlight_absorbed_by_an_opaque_piece_percent": 44, "daylight_through_a_10_nm_film_percent": 24, "width_of_hyperbolic_range_eV": 0.0, "absorption_of_a_small_sphere_in_water_um2_per_um3": {"400 to 700 nm": 15, "700 to 1350 nm": 6.3}, "mean_interband_ε2_from_800_to_2500_nm": 27}, "ground_state": {"method": "r²SCAN", "program": "dft", "energy_above_hull_meV_per_atom": 56, "magnetic_order": "none"}, "notes_on_the_results": {"notes": ["The free electrons' plasma energy is 3.92 eV (3.9 along a, 4.5 along b and 3.2 along c). The plasmon is given for light polarised along b, where the crystal conducts best. That polarisation's ε₁ first rises through zero at 1.55 eV, but with an ε₂ of 14 that is too damped to count as a plasmon. The lowest zero that is sharp, or has little loss, is the plasmon at 12.68 eV.", "For light polarised along b, the ε₂ of the transitions between bands is already over 1 at 0.3 eV, the lowest energy that is looked at, so no onset is given. A clear window, in which it stays under 1 just above the plasmon, is looked for only where the plasmon lies under 5 eV.", "At 633 nm, by axis, ε is −1.1 + 26i along a, 3.1 + 15i along b and 1.7 + 15i along c. Depending on the polarisation, it reflects 59% along a, 46% along b and 47% along c, a contrast of 13 points.", "The absorption of a small sphere of it in water has no strong, clear peak between 0.5 and 5 eV, but rises to 68 μm² per μm³ by 5 eV. The sphere's plasmon needs ε₁ near −3.5 and a small ε₂.", "From 0.75 eV to 1.81 eV, ε₁ is negative for one polarisation and positive for another, and that is the widest of several such stretches. But to count as hyperbolic it has to be larger in size than ε₂ in both, and no such range is 0.05 eV wide. Within that stretch it comes nearest at 1.52 eV, where ε is 6.4 + 23i along a, −0.98 + 14i along b and −4.8 + 20i along c."]}, "run_times": {"this_property": ["r²SCAN single point with independent-particle optics (12 atoms, 224 k-points, 112-point k-mesh for the optics, 174 bands, k·p interpolation between the k-points): 2.4 min on 4 vCPUs (AMD EPYC)."]}}